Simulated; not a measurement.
{"formula": "Zr2Mn", "space_group": "P-3m1", "property": "electric field gradients and quadrupole couplings", "method": {"name": "r²SCAN", "program": "dft", "known_error": "In our tests on 74 crystals, none a known magnet or with a U, 83 quadrupole couplings lay typically 10% from the measured ones, but small ones can be far off, and in four salts with nearly degenerate d orbitals Fe's Mössbauer splittings were mostly 1.6 to 3 times too large."}, "notes": ["The gradients are for atoms at rest. Vzz is the tensor's principal value of largest size. A coupling is the size of eQVzz/h, for the isotope's tabulated quadrupole moment Q (Stone, IAEA, INDC(NDS)-0833, 2021).", "The gradients are those of the magnetic state, whose order, uneven filling of the orbitals or slight distortion can give a site a gradient or an asymmetry that the structure's symmetry forbids. Where it makes a site's atoms differ, the largest is given. An NQR line leaves out the hyperfine field of that order, which would split it.", "The remaining notes are on the crystal's structure and ground state.", "r²SCAN can give a metal moments that are too large, or that the real one lacks, and can choose the wrong order.", "r²SCAN's large moments on Mn made several metals' volumes over 5% too large in our tests."], "caution": "Some of these results are doubtful; see the notes after them.", "values": {"sites": {"Zr": {"Vzz_1e21_V_per_m2": 0.42, "asymmetry": 0.0, "isotope": "91Zr", "quadrupole_coupling_size_MHz": 1.8, "highest_NQR_line_MHz": 0.539}, "Mn": {"Vzz_1e21_V_per_m2": 3.18, "asymmetry": 0.0, "Vzz_axis": "along c (towards a neighbouring Mn)", "isotope": "55Mn", "quadrupole_coupling_size_MHz": 25.4, "highest_NQR_line_MHz": 7.62}}}, "structure": {"cell": {"a": 4.811, "c": 3.041}, "sites": [["Zr", "2d", "1/3", "2/3", 0.2773], ["Mn", "1a", 0, 0, 0]], "relaxed_in": "r²SCAN", "starting_structure": "a guess, made by putting other elements into a known structure and scaling its cell"}, "ground_state": {"method": "r²SCAN", "program": "dft", "energy_above_hull_meV_per_atom": 169, "magnetic_order": "antiferromagnetic"}, "notes_on_the_results": {"notes": ["By Löwdin's projections, Mn's d orbitals hold 5.51 electrons, and dxy + dx²−y² − (dxz + dyz)/2 − dz² is +0.10, with z along the axis of Vzz. These counts move charge from anions to cations, so they compare only between sites with like neighbours, and to about 0.03 electron. A positive imbalance makes Vzz more positive, but uneven p orbitals, which aren't counted, often outweigh it.", "At Zr, a coarser mesh of k-points may change the gradient by up to a quarter, or by 0.04 × 10²¹ V/m² where it is small.", "The remaining notes are on the crystal's structure and ground state.", "Another structure of this formula, one built by analogy in space group Fd-3m, lies 115 meV per atom below the crystal.", "Against the structure on which the magnetic orders were first compared, the lowest one's relaxation strains the crystal by up to 1.2% and shifts atoms by up to 0.10 Å."]}, "run_times": {"this_property": ["r²SCAN single point with electric field gradients, 2 runs (6 atoms, spin-polarised): 70 s (1,764 k-points) and 1.9 min (3,888 k-points) on 16 vCPUs (Intel Xeon).", "r²SCAN single point (6 atoms, 800 k-points, spin-polarised): 39 s on 4 vCPUs (AMD EPYC).", "Together these used 52 vCPU-minutes."]}}